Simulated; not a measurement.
{"formula": "CaNbIr", "space_group": "P4/nmm", "property": "relaxed structure and formation energy", "method": {"name": "r²SCAN", "program": "dft", "known_error": "On alloys and other crystals with few anions or none in our tests, it missed measured formation enthalpies by 0.05 eV per atom and volumes by 1.5% on average. Its competing phases and elements may have used any of our builds. Put on one zero, their energies agreed within 0.13 meV per atom in nine of ten, but about one magnetic run in fifty ended in another state."}, "notes": ["A learned potential took the relaxation's first steps, and DFT finished it. No distortion of lower symmetry was looked for, except any that an order of spins or orbitals brings, so the crystal may be unstable against one.", "The values with spin–orbit coupling rest on a further run, with no atom moved. All the others leave it out.", "The hull is built from a list of measured and predicted phases of these elements, in the same method. Most of those were relaxed by a learned potential and then loosely by DFT, which in a few left the potential's cell as it was.", "In our tests the cohesive energies of 22 transition metals missed by 0.4 eV per atom on average, and a compound carries its elements' errors in proportion.", "The states at the Fermi level are averaged over about 0.1 eV.", "The formation energy is relative to fcc Ca, bcc Nb and fcc Ir.", "Our list of phases has no other structure of this formula, so none was compared."], "structure": {"origin_choice": 2, "cell": {"a": 4.516, "c": 6.888}, "sites": [["Ca", "2c", 0.25, 0.25, 0.3638], ["Nb", "2a", 0.75, 0.25, 0], ["Ir", "2c", 0.25, 0.25, 0.825]], "relaxed_in": "r²SCAN", "before_relaxation": {"source": "a calculated one from the Alexandria database", "space_group": "P4/nmm", "origin_choice": 2, "cell": {"a": 4.548, "c": 6.896}, "sites": [["Ca", "2c", 0.25, 0.25, 0.3626], ["Nb", "2a", 0.75, 0.25, 0], ["Ir", "2c", 0.25, 0.25, 0.8233]]}}, "values": {"formation_energy_eV_per_atom": -0.455, "energy_above_hull_meV_per_atom": 16, "cohesive_energy_eV_per_atom": 5.67, "band_gap_eV": 0.0, "states_at_fermi_level_per_eV_per_atom": 0.7, "unenhanced_sommerfeld_coefficient_mJ_per_K2_per_mol_of_atoms": 1.65, "density_g_per_cm3": 7.69, "volume_Å3_per_atom": 23.41, "magnetic_order": "none", "formation_energy_with_spin_orbit_eV_per_atom": -0.456, "band_gap_with_spin_orbit_eV": 0.0, "states_at_fermi_level_with_spin_orbit_per_eV_per_atom": 0.76, "dimensions_of_bonding": 3, "is_polar": false, "nearest_neighbours_Å": {"Nb–Ir": 2.56, "Ca–Ir": 3.18}, "neighbours": {"Ca": "6 Ir (1 at 3.18, 4 at 3.45 and 1 at 3.71 Å), 4 Nb at 3.37 Å and 4 Ca at 3.70 Å", "Nb": "4 Ir at 2.56 Å, 4 Nb at 3.19 Å and 4 Ca at 3.37 Å", "Ir": "4 Nb at 2.56 Å and 5 Ca (1 at 3.18 and 4 at 3.45 Å)"}, "lowest_mixture_of_other_formulas": [{"formula": "Nb3Ir", "space_group": "Pm-3n", "share_of_atoms": 0.37, "formation_energy_eV_per_atom": -0.487, "structure_is_from": "the Materials Project"}, {"formula": "Ca2NbIr3", "space_group": "P6_3/mmc", "share_of_atoms": 0.333, "formation_energy_eV_per_atom": -0.58, "structure_is_by_analogy": true}, {"formula": "Ca3Ir", "space_group": "Pnma", "share_of_atoms": 0.296, "formation_energy_eV_per_atom": -0.327, "structure_is_from": "Alexandria"}], "energy_above_that_mixture_meV_per_atom": 16}, "notes_on_the_results": {"notes": ["No lower state came from starting with parallel or opposed spins."]}, "run_times": {"relaxation_and_ground_state": ["The learned potential PET-MAD, first guess at the structure, which DFT may not use (6 atoms): 13 s on 4 vCPUs (Intel Xeon).", "r²SCAN single point, 17 runs: from 8 s (6 atoms, 64 k-points, spin-polarised) to 25 s (12 atoms, 128 k-points, spin-polarised, light settings) on 4 vCPUs (AMD EPYC), summing to 4.1 min.", "r²SCAN relaxation (6 atoms, 256 k-points, 6 steps): 15 s on 4 vCPUs (AMD EPYC).", "r²SCAN single point with band energies (6 atoms, 288 k-points, bands at 160 k-points): 12 s on 4 vCPUs (AMD EPYC).", "r²SCAN single point with density of states (6 atoms, 245 k-points, 1,960-point k-mesh for the density of states): 11 s on 4 vCPUs (AMD EPYC).", "r²SCAN+SOC single point with density of states (6 atoms, 245 k-points, 1,960-point k-mesh for the density of states): 20 s on 16 vCPUs (AMD EPYC).", "Together these used 25 vCPU-minutes."]}}